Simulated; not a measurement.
{"step": "CH3N(CH)N* → CH3NN* + CH*", "face": "Pt(111)", "about": "Part of a network of reactions for the thermal atomic layer deposition of Pt on itself. The slab was cut from the crystal at rev-vdW-DF2's lattice (a = 3.954 Å), and is 6.8 Å thick, with its lowest 50% of atoms held. In rev-vdW-DF2's tests of this slab with Cl, CO and an adatom, a finer k-mesh than the energies' moved an energy of adsorption by up to 0.02 eV (1.5%), a wider cell (where the site was the same) by 0.03 eV (1.7%), and more held layers by 0.04 eV (2.7%), where the percentages are of those energies' mean size.", "method": "Plane-wave PAW DFT in our DFT code. rev-vdW-DF2 made the structures and vibrations, from starts that learned potentials proposed, and r²SCAN+rVV10, optB88-vdW and RPBE are single points on those structures. optB88-vdW is close kin to rev-vdW-DF2, so their agreement shows little, and RPBE has no dispersion, so it binds large fragments too weakly. A star marks what is adsorbed. Each fragment is alone in its cell on a clean face, where a film that grows is crowded and rough. Energies are electronic, with no zero-point energy unless they say so. The slab is Pt76, with its lowest 38 atoms held, in a cell of 1.29 nm² by 25 Å, with a dipole correction. Its k-mesh is 2×2 shifted for structures and 3×3 shifted for energies, which are extrapolated from a Gaussian smearing of 0.2 eV. Each energy had a search for lower electronic states. rev-vdW-DF2's also tested for a magnet, and the other methods have spin only where it found one. Wavenumbers are with the slab held still, so by the reduced mass the stretch of a bond to one of its atoms is too low, by up to about half where that atom is much the lighter. Reactants and products are each at their lowest found, and apart, from runs that aren't among those timed here. Atoms count as bonded within 1.22 times the sum of their covalent radii plus 0.1 Å, and hollows of different stacking aren't told apart.", "search": "The learned potential PET-MAD began 18 scans and 40 guesses with the bonds half made, and refined the lowest, which it also tried at 24 other places. Another learned potential climbed from 32 copies of the lowest tops. DFT tried 1 of the lowest paths, and a lower one may exist. Moves between sites and conformers are taken to be faster than the step. One calculator jumped between all these structures, which is the likely cause of any warning on its trajectory's energy.", "known_errors": ["Against 15 barriers of small molecules on Ru, Rh, Ir and NiAl, derived from measurements (three are those of functionals that match molecular beams, one of them RPBE), the mean absolute error was 0.41 eV (46% of the mean size) in rev-vdW-DF2, 0.50 (55%) in r²SCAN+rVV10, 0.35 (39%) in optB88-vdW and 0.16 (18%) in RPBE. On average rev-vdW-DF2 put the 7 from the gas 0.56 eV (77%) too low, the 5 splittings on the surface 0.29 eV (31%) too low and the 3 recombinations 0.28 eV (22%) too high. In rev-vdW-DF2, 29 differences between them of over 0.2 eV (0.87 on average) were 58% off, and 86% had the right sign. So rev-vdW-DF2 missed our pass mark (0.2 eV and 25%, with differences under 50% off and 85% right in sign). RPBE met it. Trends between faces are barely tested. No measured case had a halogen, a precursor or a large ligand, or was on Mo or a silicide.", "A random 162 steps were searched again on PET-MAD alone, about three times as hard and from another seed. In rev-vdW-DF2 its top was over 0.1 eV lower (about 14% of a typical barrier) in 24, and that much higher in 11. Only 10 of the lower ones were converged saddles that lead to the products, and those were at most 0.5 eV lower.", "As a test of the program alone, VASP made r²SCAN+rVV10 single points on the same structures for 1099 steps of smaller fragments without spin. Its barriers differed from our DFT code's by a mean 0.004 eV (0.6% of their mean size), and by at most 0.03."], "outcome": "The top is a saddle that was converged on DFT's forces, with a negative curvature along its mode. DFT relaxations from its two sides gave the structures before and after it. Those could stop at 0.05 eV/Å, so either may be a shelf and no true minimum.", "top_above_the_reactants_eV": {"rev-vdW-DF2": 0.77, "r²SCAN+rVV10": 0.8, "optB88-vdW": 0.75, "RPBE": 0.72, "range": "0.08 eV, 11% of their mean size (0.05 eV without RPBE)"}, "reaction_energy_eV": {"rev-vdW-DF2": -0.78, "r²SCAN+rVV10": -0.93, "optB88-vdW": -0.77, "RPBE": -0.71, "range": "0.22 eV, 28% of their mean size (0.16 eV without RPBE)", "signs": "agree"}, "rates": {"about": "By transition-state theory, at kT/h over the highest in free energy of the top and the two sides, with no tunnelling, diffusion or count of equivalent paths. Where two fragments meet, a constant is per site, and is to be multiplied by both coverages. The adsorbate's atoms vibrate harmonically on a rigid slab, with imaginary modes and those under 50 cm⁻¹ raised to that, which understates the entropy of what is loosely bound.", "°C": [200, 300, 400], "forward": {"rev-vdW-DF2_zero_point_change_to_the_top_eV": -0.1, "rev-vdW-DF2_prefactor_over_the_top_at_300_°C_per_s": "3.4e+13", "log10_rate_constant_per_s": {"rev-vdW-DF2": [6.3, 7.7, 8.6], "r²SCAN+rVV10": [6.0, 7.4, 8.4], "optB88-vdW": [6.5, 7.9, 8.8], "RPBE": [6.9, 8.1, 9.0], "range": [0.9, 0.7, 0.6], "range_without_RPBE": [0.5, 0.5, 0.4]}}, "backward": {"rev-vdW-DF2_zero_point_change_to_the_top_eV": -0.04, "rev-vdW-DF2_prefactor_over_the_top_at_300_°C_per_s": "1.7e+13", "log10_rate_constant_per_s": {"rev-vdW-DF2": [-3.0, -0.1, 1.9], "r²SCAN+rVV10": [-4.9, -1.7, 0.6], "optB88-vdW": [-2.7, 0.1, 2.1], "RPBE": [-1.7, 1.0, 2.8], "range": [3.2, 2.7, 2.2], "range_without_RPBE": [2.2, 1.8, 1.5]}}}, "in_rev-vdW-DF2": {"apart": {"CH3N(CH)N*": "C to 2 Pt; N to 1 Pt", "CH3NN*": "N to 1 Pt (×2)", "CH*": "C to 3 Pt"}, "along_the_path": {"before": {"eV_against_the_top_on_the_structures_mesh": -0.75, "parting_C1–N3_Å": 1.44, "bonded": "C to 2 Pt; N to 1 Pt"}, "top": {"eV_against_the_top_on_the_structures_mesh": 0.0, "parting_C1–N3_Å": 2.03, "bonded": "C to 3 Pt; N to 1 Pt"}, "after": {"eV_against_the_top_on_the_structures_mesh": -0.74, "parting_C1–N3_Å": 3.18, "bonded": "C to 3 Pt; N to 1 Pt"}}, "at_the_top": {"bonds_to_the_slab_Å": {"C1–Pt(s)": [1.98, 1.98, 2.4], "N8–Pt(s)": [1.97]}, "own_bonds_Å": {"C1–H2": 1.1, "N3–C4": 1.47, "C4–H5": 1.1, "C4–H6": 1.1, "C4–H7": 1.1, "N3–N8": 1.21}, "bader_charge_e": -0.13, "bader_charges_e": {"C1": -0.17, "H2": 0.09, "N3": -0.34, "C4": 0.3, "H5": 0.06, "H6": 0.06, "H7": 0.06, "N8": -0.18}, "work_function_eV": {"clean": 5.95, "with_it": 4.83}, "d_band_centre_of_the_bonded_atoms_when_clean_eV": -2.18, "largest_move_of_a_slab_atom_Å": 0.13, "wavenumbers_cm-1": "449i 61 109 136 201 257 291 293 475 585 629 790 902 927 1059 1093 1350 1419 1422 1595 2954 2983 3030 3056", "structure_Å": "C1 0.00 0.00 1.38; H2 -0.26 -0.59 2.27; N3 0.66 1.51 2.55; C4 0.57 1.30 4.00; H5 1.11 0.37 4.24; H6 -0.50 1.16 4.25; H7 0.99 2.15 4.54; N8 1.10 2.53 2.08; Pt(s) -0.79 -1.82 0.03; Pt(s) -1.16 1.00 0.11; Pt(s) 1.52 -0.16 0.11; Pt(s) 1.18 2.72 0.12"}}, "run_times": ["a search for a fragment's poses with the learned potential PET-MAD (84 atoms): 429 s on 16 vCPUs (AMD EPYC).", "a search for a step's saddles with the learned potential PET-MAD (84 atoms): 680 s on 16 vCPUs (Intel Xeon).", "rev-vdW-DF2 search for a saddle and its ends in our DFT code, with the learned potential PET-MAD choosing the steps (84 atoms): 594 s on 16 vCPUs (AMD EPYC).", "rev-vdW-DF2 relaxation of a slab in our DFT code (76 atoms): 85 s on 16 vCPUs (Intel Xeon).", "rev-vdW-DF2 single point on a slab in our DFT code, with a search for lower electronic states, 3 runs (76 to 84 atoms): 26 to 684 s each on 16 vCPUs (AMD EPYC).", "r²SCAN+rVV10 single point on a slab in our DFT code, with a search for lower electronic states, 2 runs (76 to 84 atoms): 201 to 241 s each on 16 vCPUs (AMD EPYC).", "optB88-vdW single point on a slab in our DFT code, with a search for lower electronic states, 2 runs (76 to 84 atoms): 106 to 270 s each on 16 vCPUs (AMD EPYC, Intel Xeon).", "RPBE single point on a slab in our DFT code, with a search for lower electronic states, 2 runs (76 to 84 atoms): 84 to 88 s each on 16 vCPUs (AMD EPYC, Intel Xeon).", "searches for saddles and their ends with a learned potential, and not DFT (84 atoms): 20 s on one shared H100.", "rev-vdW-DF2 force constants of an adsorbate by finite differences in our DFT code, 2 runs (84 atoms): 1,040 to 2,041 s each on 16 vCPUs (Intel Xeon)."]}